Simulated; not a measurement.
{"formula": "Pd2As2O7", "space_group": "C2/m", "property": "relaxed structure and formation energy", "method": {"name": "r²SCAN", "program": "dft", "known_error": "On oxides and halides in our tests, it missed measured formation enthalpies by 0.07 eV per atom and volumes by 1% on average. Its competing phases and elements may have used any of our builds. Put on one zero, their energies agreed within 0.13 meV per atom in nine of ten, but about one magnetic run in fifty ended in another state."}, "notes": ["A learned potential took the relaxation's first steps, and DFT finished it. No distortion of lower symmetry was looked for, except any that an order of spins or orbitals brings, so the crystal may be unstable against one.", "The hull is built from a list of measured and predicted phases of these elements, in the same method. Most of those were relaxed by a learned potential and then loosely by DFT, which in a few left the potential's cell as it was.", "In our tests the cohesive energies of 22 transition metals missed by 0.4 eV per atom on average, and a compound carries its elements' errors in proportion.", "A label such as O1 counts that element's sites, in the structure's order.", "The formation energy is relative to fcc Pd (ferromagnetic in r²SCAN, unlike the real metal; the moments lower that metal by about 10 meV per Pd atom), black As (not its usual form) and O₂ molecules."], "caution": "Some of these results are doubtful; see the notes after them.", "structure": {"cell": {"a": 8.727, "b": 8.612, "c": 4.568, "beta": 114.94}, "sites": [["Pd", "4g", 0, 0.3167, 0], ["As", "4i", 0.1735, 0, 0.4118], ["O", "2c", 0, 0, 0.5], ["O", "4i", 0.3447, 0, 0.7783], ["O", "8j", 0.1795, 0.1599, 0.2104]], "relaxed_in": "r²SCAN", "before_relaxation": {"source": "a calculated one from the Alexandria database", "space_group": "C2/m", "cell": {"a": 8.932, "b": 8.722, "c": 4.873, "beta": 116.56}, "sites": [["Pd", "4g", 0, 0.3159, 0], ["As", "4i", 0.1717, 0, 0.4136], ["O", "2c", 0, 0, 0.5], ["O", "4i", 0.3495, 0, 0.7694], ["O", "8j", 0.1788, 0.1608, 0.2188]]}}, "values": {"formation_energy_eV_per_atom": -0.895, "energy_above_hull_meV_per_atom": 105, "cohesive_energy_eV_per_atom": 3.97, "band_gap_eV": 1.04, "gap_is_direct": true, "least_direct_gap_eV": 1.04, "density_g_per_cm3": 5.06, "volume_Å3_per_atom": 14.15, "magnetic_order": "none", "dimensions_of_bonding": 3, "is_polar": false, "nearest_neighbours_Å": {"As–O": 1.67, "Pd–O": 1.98}, "neighbours": {"Pd": "4 O (2 at 1.98 and 2 at 2.05 Å) [PdO₄ square, angles 79 to 94°]", "As": "4 O (2 at 1.67, 1 at 1.71 and 1 at 1.72 Å) [AsO₄ tetrahedron, angles 105 to 111°]", "O1": "2 As at 1.72 Å (180° apart)", "O2": "1 As at 1.71 Å and 2 Pd at 2.05 Å", "O3": "1 As at 1.67 Å and 1 Pd at 1.98 Å (As–O–Pd 129°)"}, "shortest_distances_of_other_pairs_Å": {"Pd–Pd": 3.16}, "lowest_mixture_of_other_formulas": [{"formula": "PdAs2O6", "space_group": "P-31m", "share_of_atoms": 0.818, "formation_energy_eV_per_atom": -1.092, "structure_is_from": "the Materials Project"}, {"formula": "PdO", "space_group": "P4_2/mmc", "share_of_atoms": 0.182, "formation_energy_eV_per_atom": -0.586, "structure_is_from": "the Materials Project"}], "energy_above_that_mixture_meV_per_atom": 105}, "notes_on_the_results": {"notes": ["Through its 4 O, Pd shares an edge with 1 Pd, and corners with 4 As. Through its 4 O, As shares corners with 4 Pd and 1 As (As–O–As 180°).", "Another structure of this formula, one built by analogy with a form of Pd₂P₂O₇, in space group C2/c, lies 52 meV per atom below the crystal. That structure has a formation energy of −0.948 eV per atom and 13.5 Å³ per atom, and is listed with 22 atoms in its primitive cell. On its own mesh of k-points, that structure's gap is 1.2 eV in r²SCAN.", "No moments survive from a start with parallel spins.", "The band gap is direct, at the zone-boundary point k = (1, 0, −0.5). Here k is in the reciprocal axes of the conventional cell.", "In our tests on compounds of Rh, Ir, Pd, Pt or Au with oxygen or a halogen, so narrow a gap in r²SCAN was typically 45 to 65% narrower than HSE06's, which may itself be too wide."]}, "run_times": {"relaxation_and_ground_state": ["The learned potential PET-MAD, first guess at the structure, which DFT may not use (11 atoms): 18 s on 4 vCPUs (AMD EPYC).", "r²SCAN single point, 2 runs (11 atoms): 13 s (60 k-points, spin-polarised) and 17 s (288 k-points) on 4 vCPUs (AMD EPYC).", "r²SCAN relaxation (11 atoms, 120 k-points, 7 steps): 10 s on 16 vCPUs (AMD EPYC).", "r²SCAN single point with band energies, 2 runs (11 atoms, 75 k-points): 12 s (bands at 26 k-points) and 13 s (bands at 110 k-points) on 4 vCPUs (AMD EPYC).", "Together these used 7.5 vCPU-minutes."]}}